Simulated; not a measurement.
{"formula": "GaV4Se8", "space_group": "F-43m", "property": "relaxed structure and ground state", "method": {"name": "revPBE+D3", "program": "dft", "in_general": "The crystal is relaxed with density functional theory in a plane-wave PAW code, using revPBE+D3, with spin. That is revPBE, a GGA functional, with the D3(BJ) correction for dispersion forces. DFT starts from a learned potential's guess (PET-MAD or PET-OMat) where that lies near the starting structure, and from the starting structure too where the guess goes far. A few collinear magnetic orders are tried wherever a moment survives, and the relaxation keeps the starting symmetry unless such an order lowers it. All this is at 0 K, for perfectly ordered crystals, without zero-point energy, spin–orbit coupling or a Hubbard U.", "caveats": ["The ground state's runs didn't search the filling of the open d or f shell, so a state of lower energy, perhaps with a gap, may have been missed."]}, "structure": {"cell": {"a": 9.989}, "sites": [["Ga", "4a", 0, 0, 0], ["V", "16e", 0.396, 0.396, 0.396], ["Se", "16e", 0.1376, 0.1376, 0.1376], ["Se", "16e", 0.6345, 0.6345, 0.6345]], "relaxed_in": "revPBE+D3", "starting_structure": "a measured one from the Crystallography Open Database", "before_relaxation": {"space_group": "F-43m", "cell": {"a": 10.135}, "sites": [["Ga", "4a", 0, 0, 0], ["V", "16e", 0.3966, 0.3966, 0.3966], ["Se", "16e", 0.1363, 0.1363, 0.1363], ["Se", "16e", 0.6322, 0.6322, 0.6322]]}}, "values": {"volume_Å3_per_atom": 19.17, "density_g_per_cm3": 6.03, "formation_energy_eV_per_atom": -0.712, "band_gap_eV": 0.0, "magnetic_order": "ferromagnetic", "net_spin_moment_μB_per_formula_unit": 5.0, "largest_atomic_spin_moment_μB": 1.15}, "measured": ["Measured at an unlisted temperature: a = 10.135 Å (Haeuseler et al., International Journal of Inorganic Materials 3, 409, 2001; COD 1526225). The relaxed volume is 4.3% smaller. In the measured cell, the relaxed fractional coordinates put every atom within 0.04 Å of its measured place."], "notes_on_the_results": {"notes": ["Relaxed GaV₄Se₈: space group F-43m, 13 atoms in the primitive cell, 19.17 Å³ per atom, 6.03 g/cm³", "Neighbours: Ga has 4 Se at 2.38 Å [GaSe₄ tetrahedron]. V has 6 Se (3 at 2.42 and 3 at 2.62 Å) and 3 V at 2.94 Å [VSe₆ octahedron, angles 74 to 103°]. Se1 has 1 Ga at 2.38 Å and 3 V at 2.62 Å. Se2 has 3 V at 2.42 Å.", "Formation energy: −0.712 eV per atom, from α-Ga (space group Cmce), bcc V (space group Im-3m) and trigonal Se (space group P3_121).", "Magnetism: ferromagnetic, with a net moment of 5.00 μB per formula unit (μ₀M = 0.234 T). The moments within atomic spheres, whose radii are about 0.4 of each atom's shortest bond and so grow with it, are V 1.15, Se1 −0.05, Se2 −0.07 μB.", "This is the lowest state found from six collinear starts. On the structure relaxed from parallel spins, rougher runs with fewer k-points give the states these energies in meV per V, by the share of V–V pairs that are opposed: parallel, 0; none at 2.94 Å, 2/3 at 4.13 Å and 2/3 at 6.15 Å, +13.7; 2/3 at 2.94 Å, none at 4.13 Å and 2/3 at 6.15 Å (0.8 μB on V), +59; 2/3 at 2.94 Å, 2/3 at 4.13 Å and 2/3 at 6.15 Å (0.7 μB on V), +60. With the full k-points, and relaxed only where that promised a gain, the best other state lies 13.3 meV per V higher. The list leaves out further states, from +60 up.", "The V ions lie on a symmetry axis with their d level partly filled, and no run started from a Jahn–Teller distortion that alternates from ion to ion. So revPBE+D3 could have missed a gap that needs such a distortion, or an order of the orbitals or charges.", "Band gap (revPBE+D3): none, as the valence and conduction bands overlap, by at least 0.11 eV. The density of states at the Fermi level, averaged over about 0.1 eV, is 0.10 per eV per atom. Its spin polarisation is 99%, in favour of the minority spin. It is a half-metal: the majority spin has a gap of 0.92 eV, with the Fermi level 0.22 eV above the gap's lower edge."]}, "run_times": {"this_calculation": ["revPBE+D3 single point, 8 runs: from 6 s (13 atoms, 5×5×5 k-mesh, light settings) to 37 s (26 atoms, 64 k-points, spin-polarised, light settings) on 4 vCPUs (AMD EPYC), summing to 2.5 min.", "revPBE+D3 single point, 3 runs (spin-polarised): from 26 s (13 atoms, 7×7×7 k-mesh) to 35 s (26 atoms, 216 k-points) on 16 vCPUs (AMD EPYC), summing to 88 s.", "revPBE+D3 relaxation, 2 runs (13 atoms, 6×6×6 k-mesh, spin-polarised): 25 s (6 steps) and 2.2 min (7 steps) on 16 vCPUs (Intel Xeon).", "revPBE+D3 relaxation (13 atoms, 6×6×6 k-mesh, 5 steps): 18 s on 4 vCPUs (AMD EPYC).", "revPBE+D3 single point (13 atoms, 5×5×5 k-mesh, spin-polarised, light settings): 40 s on 4 vCPUs (AMD EPYC).", "revPBE+D3 single point with band energies, 2 runs (13 atoms, 432 k-points, spin-polarised): 24 s (bands at 45 k-points) and 45 s (bands at 132 k-points) on 16 vCPUs.", "revPBE+D3 single point with band energies, 3 runs (13 atoms, 432 k-points, spin-polarised): from 29 s to 36 s (both of those: bands at 15 k-points) on 4 vCPUs (AMD EPYC), summing to 1.7 min.", "s-dftd3, D3 dispersion energies at several volumes (13 atoms): 1 s on 4 vCPUs (AMD EPYC).", "Together these used 1.7 vCPU-hours."]}}